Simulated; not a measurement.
{"material": "amorphous Ga₀.₉Si₀.₁O₁.₅₅ on monolayer MoTe₂", "family": "amorphous insulators on monolayer channels", "design": {"channel": "MoTe2", "host": "Ga", "guest": "Si", "share": 0.1, "nitrogen": 0}, "what": "one cell of amorphous Ga₀.₉Si₀.₁O₁.₅₅", "formula": "Ga44O76Si5", "method": "Quenched from the melt with the learned potential PET-MAD, which also gave the vibrations, and relaxed with its cell in r²SCAN (our DFT code). The gap with vibrations is from one snapshot, so its difference from the gap at rest is noisy. A gap is at Γ. It passes over one filled level for every 20 anions, and up to as many empty ones that are spread over fewer than ten atoms. The optical permittivity is from r²SCAN in VASP.", "check_against_measurements": {"summary": "This method failed its check, against 20 barriers for holes by photoemission on MoS₂ and WS₂ of one or more layers. A change of insulator was 1.31 eV off (root mean square), where 0.5 was allowed and predicting no change gives 1.28. The values were 1.0 eV off, and the worst, one each of TiO₂ and ZnO, 2.5 eV. Three changes of channel on silica were 0.95 eV off, against 0.57. Six conduction edges by internal photoemission were from 0.4 eV too low to 1.4 eV too high. These figures are from before hydrogen was tethered to the anions in the melt. The channel's gap, which the barrier for electrons subtracts, is unchecked, as are the density, the permittivity and the bonds.", "properties": {}}, "caveats": ["By our own rule, a cell is partly crystallised if its cations' strongest Bragg peak is over half a perfect crystal's. Glassy ones have 0.15 to 0.4 of it, and some lie between.", "The hybrid's gaps of these glasses can miss those of real films by about 2 eV either way. Silica's is 9.9 eV against a measured 8.9 (Afanas'ev and Stesmans, 2000)."], "quench_ps": 14.7, "partly_crystallised": false, "density_g_cm3": 4.766, "optical_permittivity_zz": 3.273, "gap_ev": {"r2scan": 2.772, "hse06": 3.919, "dielectric_dependent_pbe0": 5.218, "dielectric_dependent_pbe0_with_vibrations": 5.059}, "cations": {"Ga": {"anions_around": 4.523, "median_bond_angstrom": 1.886}, "Si": {"anions_around": 4.0, "median_bond_angstrom": 1.634}}, "largest_force_left_ev_angstrom": 0.023, "structure_from_learned_potential": {"lattice_angstrom": [[11.617, 0.0, 0.0], [0.0, 11.617, 0.0], [0.0, 0.0, 11.617]], "sites_fractional": [["O", 0.2371, 0.9239, 0.5612], ["O", 0.1678, 0.1775, 0.7165], ["O", 0.0591, 0.0176, 0.4582], ["O", 0.7242, 0.9719, 0.1877], ["Ga", 0.2749, 0.28, 0.6712], ["Si", 0.0988, 0.9371, 0.5601], ["Ga", 0.3989, 0.6504, 0.0342], ["Ga", 0.4193, 0.148, 0.2714], ["O", 0.3139, 0.3949, 0.0336], ["O", 0.1578, 0.5993, 0.6394], ["Ga", 0.3281, 0.8023, 0.8042], ["Ga", 0.3574, 0.0076, 0.6195], ["Si", 0.6366, 0.8578, 0.2023], ["O", 0.7085, 0.4655, 0.0659], ["O", 0.2274, 0.3634, 0.5426], ["O", 0.4967, 0.5601, 0.1357], ["O", 0.1261, 0.3964, 0.2079], ["Ga", 0.5154, 0.2078, 0.5456], ["Ga", 0.2269, 0.429, 0.9063], ["Ga", 0.853, 0.9769, 0.2852], ["O", 0.335, 0.7247, 0.6473], ["Ga", 0.6031, 0.35, 0.8219], ["Ga", 0.7284, 0.4049, 0.3812], ["Ga", 0.2624, 0.4639, 0.1676], ["O", 0.3634, 0.9187, 0.9787], ["Ga", 0.0951, 0.6427, 0.7811], ["Ga", 0.5854, 0.6703, 0.8175], ["Ga", 0.6533, 0.0704, 0.073], ["O", 0.6988, 0.4766, 0.833], ["O", 0.8813, 0.3908, 0.9332], ["O", 0.0998, 0.5188, 0.8774], ["O", 0.5168, 0.11, 0.0025], ["O", 0.0671, 0.7991, 0.532], ["Ga", 0.0156, 0.4268, 0.3244], ["O", 0.5718, 0.8633, 0.324], ["Si", 0.4137, 0.9163, 0.1082], ["O", 0.484, 0.343, 0.4681], ["O", 0.6756, 0.4831, 0.5124], ["Ga", 0.6781, 0.6462, 0.4747], ["Si", 0.7798, 0.4875, 0.9439], ["O", 0.7447, 0.0009, 0.4198], ["O", 0.9175, 0.8657, 0.8723], ["O", 0.1603, 0.7924, 0.8113], ["Ga", 0.6459, 0.6184, 0.086], ["Ga", 0.7571, 0.141, 0.4939], ["Ga", 0.8407, 0.2179, 0.944], ["Ga", 0.4957, 0.5186, 0.2871], ["O", 0.3994, 0.533, 0.5556], ["Ga", 0.8334, 0.2412, 0.2258], ["O", 0.0059, 0.7149, 0.0759], ["O", 0.6431, 0.1393, 0.5954], ["O", 0.0066, 0.3978, 0.6737], ["O", 0.5, 0.9447, 0.5682], ["O", 0.5563, 0.9075, 0.0955], ["O", 0.5203, 0.5542, 0.7334], ["O", 0.3348, 0.1693, 0.9026], ["O", 0.33, 0.6433, 0.8785], ["O", 0.9592, 0.9576, 0.1473], ["Ga", 0.6024, 0.3481, 0.121], ["O", 0.9123, 0.1237, 0.3027], ["Ga", 0.3597, 0.5668, 0.7181], ["Ga", 0.442, 0.6826, 0.5035], ["Ga", 0.3328, 0.3616, 0.4256], ["O", 0.5302, 0.3266, 0.6865], ["O", 0.3865, 0.7845, 0.1525], ["O", 0.5359, 0.3456, 0.9665], ["O", 0.2967, 0.2298, 0.3361], ["Ga", 0.5361, 0.4526, 0.5908], ["O", 0.9008, 0.1717, 0.56], ["O", 0.1252, 0.305, 0.9169], ["O", 0.6978, 0.7762, 0.7657], ["O", 0.6945, 0.7359, 0.1762], ["O", 0.7976, 0.0287, 0.7327], ["O", 0.3089, 0.7127, 0.4139], ["Ga", 0.21, 0.7242, 0.5414], ["O", 0.8662, 0.3969, 0.2796], ["O", 0.5783, 0.0145, 0.795], ["O", 0.0406, 0.9804, 0.686], ["Ga", 0.1616, 0.2419, 0.2528], ["Ga", 0.5807, 0.8644, 0.6847], ["O", 0.4867, 0.7979, 0.7923], ["O", 0.1608, 0.1394, 0.1422], ["Ga", 0.2706, 0.7294, 0.2525], ["O", 0.0609, 0.5255, 0.432], ["O", 0.5828, 0.7366, 0.5662], ["O", 0.3806, 0.0145, 0.1983], ["O", 0.7069, 0.2234, 0.8329], ["O", 0.3356, 0.9669, 0.7697], ["Ga", 0.0075, 0.3679, 0.8248], ["Ga", 0.9098, 0.768, 0.4651], ["O", 0.7961, 0.6251, 0.9696], ["Ga", 0.8512, 0.7988, 0.7342], ["Ga", 0.0302, 0.0805, 0.0842], ["Ga", 0.0647, 0.9162, 0.8393], ["Ga", 0.9961, 0.1549, 0.4361], ["O", 0.2648, 0.6155, 0.1334], ["O", 0.7557, 0.0601, 0.9503], ["O", 0.7416, 0.2494, 0.3801], ["Ga", 0.5844, 0.9769, 0.4308], ["Ga", 0.0162, 0.8153, 0.1931], ["O", 0.3037, 0.4153, 0.7649], ["O", 0.9456, 0.205, 0.8227], ["Ga", 0.921, 0.7207, 0.9506], ["O", 0.5524, 0.6724, 0.9703], ["O", 0.1467, 0.8123, 0.273], ["O", 0.9109, 0.8349, 0.3217], ["O", 0.8495, 0.8412, 0.5874], ["O", 0.3461, 0.4668, 0.3062], ["Ga", 0.099, 0.4629, 0.5704], ["Ga", 0.9314, 0.1071, 0.7016], ["O", 0.6186, 0.4218, 0.2678], ["O", 0.0674, 0.2781, 0.3792], ["O", 0.7024, 0.2201, 0.1305], ["Ga", 0.4329, 0.0315, 0.8849], ["O", 0.507, 0.1126, 0.398], ["O", 0.9188, 0.1993, 0.0821], ["Ga", 0.1771, 0.1621, 0.8718], ["Ga", 0.4152, 0.2509, 0.0134], ["Si", 0.7005, 0.0799, 0.8174], ["O", 0.9395, 0.6688, 0.7905], ["O", 0.4621, 0.2643, 0.1679], ["O", 0.0948, 0.0389, 0.934], ["O", 0.3737, 0.1653, 0.6065], ["O", 0.8247, 0.641, 0.4345], ["O", 0.5418, 0.6301, 0.3836]]}, "structure_after_r2scan": {"lattice_angstrom": [[11.962, -0.029, 0.047], [-0.029, 11.381, -0.306], [0.047, -0.306, 11.33]], "sites_fractional": [["O", 0.225, 0.9178, 0.5644], ["O", 0.1718, 0.1665, 0.7122], ["O", 0.0618, 0.0222, 0.4525], ["O", 0.727, 0.9701, 0.1868], ["Ga", 0.2627, 0.2808, 0.6633], ["Si", 0.0902, 0.9317, 0.5486], ["Ga", 0.4032, 0.6483, 0.0392], ["Ga", 0.4191, 0.1616, 0.2731], ["O", 0.3156, 0.3973, 0.0334], ["O", 0.1554, 0.6052, 0.636], ["Ga", 0.3287, 0.8078, 0.8187], ["Ga", 0.3461, 0.0105, 0.6169], ["Si", 0.6332, 0.8643, 0.2065], ["O", 0.7099, 0.4669, 0.0623], ["O", 0.2191, 0.3736, 0.5395], ["O", 0.4976, 0.5565, 0.1382], ["O", 0.1372, 0.4049, 0.2209], ["Ga", 0.5115, 0.2118, 0.5439], ["Ga", 0.2259, 0.4301, 0.9086], ["Ga", 0.8536, 0.9593, 0.2881], ["O", 0.337, 0.7257, 0.6561], ["Ga", 0.6116, 0.3466, 0.8212], ["Ga", 0.7476, 0.4399, 0.3764], ["Ga", 0.2709, 0.4679, 0.1758], ["O", 0.3647, 0.914, 0.9771], ["Ga", 0.0974, 0.6437, 0.786], ["Ga", 0.5851, 0.6813, 0.8201], ["Ga", 0.6514, 0.0655, 0.0707], ["O", 0.7077, 0.4723, 0.8263], ["O", 0.8842, 0.3927, 0.9341], ["O", 0.1032, 0.5182, 0.8776], ["O", 0.519, 0.1127, 0.0003], ["O", 0.0624, 0.7902, 0.522], ["Ga", 0.0105, 0.4308, 0.3155], ["O", 0.5673, 0.8743, 0.3289], ["Si", 0.4143, 0.9201, 0.1101], ["O", 0.4881, 0.3483, 0.4661], ["O", 0.6802, 0.4956, 0.529], ["Ga", 0.6907, 0.6568, 0.4923], ["Si", 0.7837, 0.4901, 0.9416], ["O", 0.7515, 0.9951, 0.421], ["O", 0.9135, 0.8612, 0.8609], ["O", 0.1601, 0.7957, 0.8133], ["Ga", 0.6411, 0.6157, 0.0892], ["Ga", 0.7576, 0.1506, 0.4831], ["Ga", 0.8428, 0.2179, 0.944], ["Ga", 0.504, 0.5197, 0.2932], ["O", 0.4014, 0.5313, 0.5571], ["Ga", 0.8307, 0.2386, 0.2281], ["O", 0.0215, 0.7143, 0.0613], ["O", 0.6338, 0.1208, 0.5704], ["O", 0.0084, 0.3923, 0.6705], ["O", 0.4817, 0.9421, 0.5654], ["O", 0.554, 0.9162, 0.0997], ["O", 0.5198, 0.5549, 0.74], ["O", 0.3323, 0.1687, 0.9101], ["O", 0.3308, 0.6463, 0.8843], ["O", 0.9608, 0.9478, 0.15], ["Ga", 0.6079, 0.348, 0.1223], ["O", 0.9044, 0.1181, 0.3041], ["Ga", 0.3638, 0.5671, 0.725], ["Ga", 0.4447, 0.6889, 0.5091], ["Ga", 0.3418, 0.3883, 0.441], ["O", 0.5432, 0.3226, 0.6812], ["O", 0.3923, 0.7892, 0.1582], ["O", 0.5396, 0.3477, 0.9653], ["O", 0.3005, 0.2463, 0.3428], ["Ga", 0.5447, 0.4579, 0.594], ["O", 0.8945, 0.1734, 0.5602], ["O", 0.1258, 0.3045, 0.9161], ["O", 0.6974, 0.7819, 0.7746], ["O", 0.6887, 0.7392, 0.1793], ["O", 0.7902, 0.0188, 0.7177], ["O", 0.3127, 0.7178, 0.4205], ["Ga", 0.2137, 0.7354, 0.5508], ["O", 0.8735, 0.398, 0.2577], ["O", 0.5775, 0.0194, 0.786], ["O", 0.0263, 0.9726, 0.6772], ["Ga", 0.1664, 0.2481, 0.2683], ["Ga", 0.5684, 0.8741, 0.6884], ["O", 0.4857, 0.8061, 0.8028], ["O", 0.1498, 0.1388, 0.1554], ["Ga", 0.2781, 0.7377, 0.2595], ["O", 0.0244, 0.5449, 0.4368], ["O", 0.5824, 0.7446, 0.5787], ["O", 0.373, 0.0267, 0.1942], ["O", 0.7129, 0.2187, 0.8335], ["O", 0.3345, 0.97, 0.7701], ["Ga", 0.0094, 0.3661, 0.8258], ["Ga", 0.9254, 0.6982, 0.4387], ["O", 0.7984, 0.6306, 0.9711], ["Ga", 0.8431, 0.768, 0.7277], ["Ga", 0.0258, 0.0774, 0.09], ["Ga", 0.0562, 0.9144, 0.8324], ["Ga", 0.9906, 0.1578, 0.4344], ["O", 0.2696, 0.6188, 0.1361], ["O", 0.752, 0.0484, 0.9458], ["O", 0.7548, 0.2732, 0.3858], ["Ga", 0.5863, 0.99, 0.4446], ["Ga", 0.0277, 0.8098, 0.1932], ["O", 0.3044, 0.4146, 0.7647], ["O", 0.9461, 0.1997, 0.8213], ["Ga", 0.9208, 0.7231, 0.9497], ["O", 0.5514, 0.6726, 0.975], ["O", 0.1538, 0.8182, 0.2754], ["O", 0.9188, 0.8098, 0.3204], ["O", 0.8293, 0.7377, 0.5675], ["O", 0.354, 0.4806, 0.3128], ["Ga", 0.0904, 0.4691, 0.5679], ["Ga", 0.9211, 0.0992, 0.6955], ["O", 0.6278, 0.428, 0.2703], ["O", 0.0582, 0.2888, 0.3866], ["O", 0.703, 0.2178, 0.129], ["Ga", 0.4315, 0.0339, 0.8861], ["O", 0.508, 0.1189, 0.3912], ["O", 0.9159, 0.1933, 0.0818], ["Ga", 0.1803, 0.1573, 0.8727], ["Ga", 0.418, 0.2601, 0.0137], ["Si", 0.702, 0.0721, 0.8142], ["O", 0.9428, 0.6545, 0.7878], ["O", 0.4654, 0.2764, 0.1707], ["O", 0.0933, 0.0378, 0.9348], ["O", 0.3693, 0.1702, 0.6005], ["O", 0.8007, 0.6017, 0.3817], ["O", 0.5482, 0.6358, 0.3943]]}, "run_times": ["r²SCAN and HSE06 on the channel in our DFT code, 2 runs (3 to 12 atoms): 17 to 235 s each on 16 vCPUs (AMD EPYC, Intel Xeon).", "melt, quench and vibrations of the glass with PET-MAD, 6 runs (125 atoms): 2,671 to 3,158 s each on 4 vCPUs (AMD EPYC).", "r²SCAN relaxation of the glass in our DFT code, 6 runs (125 atoms): 157 to 601 s each on 16 vCPUs (AMD EPYC, Intel Xeon).", "levels of the glass in our DFT code, once with HSE06 and twice with dielectric-dependent PBE0, 6 runs (125 atoms): 372 to 672 s each on 16 vCPUs (AMD EPYC).", "melt and quench of the film with PET-MAD, 16 runs (183 atoms): 2,686 to 5,617 s each on 4 vCPUs (AMD EPYC).", "relaxation of the sheet on the film with PET-MAD and D3, 16 runs (219 atoms): 542 to 863 s each on 4 vCPUs (AMD EPYC).", "r²SCAN+rVV10 relaxation of the stack in our DFT code, 16 runs (219 atoms): 113 to 386 s each on 16 vCPUs (AMD EPYC, Intel Xeon)."]}